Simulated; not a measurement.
{"formula": "Zr2PtBe2", "space_group": "P4/mbm", "property": "Bader charges", "method": {"name": "r²SCAN, with Bader's analysis of the density", "program": "our DFT code", "known_error": "In our tests on over 100 crystals, our DFT code's and VASP's mean charges of an element differed by 0.01 e in the median, and by about 0.3 e at most, in perchlorates, where our DFT code's match a calculation with all the electrons."}, "notes": ["A Bader charge is not an oxidation state: in a salt it's usually smaller, and in an alloy it also counts how the atoms share the space.", "Our own script averages the atoms' charges, and gives any maximum of the density on a bond between two like atoms of a non-metal or metalloid to those atoms.", "Electrons between the atoms, as in an electride, count as an atom's unless the density has a maximum there.", "The values leave out spin–orbit coupling."], "caution": "Some of these results are doubtful; see the notes after them.", "values": {"mean_charges_e": {"Zr": 1.42, "Pt": -2.93, "Be": null}, "mean_basin_volumes_Å3": {"Zr": 14.4, "Pt": 29.5, "Be": 7.4}, "electrons_outside_the_atoms_per_formula_unit": null}, "structure": {"cell": {"a": 6.41, "c": 3.68}, "sites": [["Zr", "4g", 0.1737, 0.6737, 0], ["Pt", "2b", 0, 0, 0.5], ["Be", "4h", 0.3769, 0.8769, 0.5]], "relaxed_in": "r²SCAN", "starting_structure": "a calculated one from the Open Quantum Materials Database"}, "ground_state": {"method": "r²SCAN", "program": "our DFT code", "energy_above_hull_meV_per_atom": 0, "magnetic_order": "none"}, "notes_on_the_results": {"notes": ["The density has maxima away from the nuclei, whose 0.56 electrons per formula unit belong to no atom.", "Some are so faint that a small change of the density could remove them. Be has +0.33 e with them and about +0.05 without, so its charge is not settled.", "The basins leave out 3% of the cell, where the density is under 0.001 electrons per bohr³ or belongs to no atom."]}, "run_times": {"this_property": ["Our DFT code, r²SCAN single point with Bader charges (10 atoms, 576 k-points): 50 s on 4 vCPUs (Intel Xeon)."]}}